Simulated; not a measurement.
{"formula": "HgCdS2", "space_group": "Pmn2_1", "property": "electronic permittivity and Born charges", "method": {"name": "HSE06 perturbation theory, with the ions held, on the structure from r²SCAN+rVV10", "program": "dft", "known_error": "In our tests of HSE06 on 19 crystals without moments, the electronic permittivity was typically 2% from the measured one, and at worst 35% too low."}, "notes": ["The structure's stability wasn't tested in HSE06.", "The values leave out spin–orbit coupling.", "The remaining notes are on the crystal's structure and ground state.", "Without spin–orbit coupling, a narrow gap in r²SCAN+rVV10 of a compound of Sb, Te, Hg or Tl can be too wide as well as too narrow."], "caution": "Some of these results are doubtful; see the notes after them.", "structure": {"cell": {"a": 4.162, "b": 7.181, "c": 6.779}, "sites": [["Hg", "2a", 0, 0.0849, 0], ["Cd", "2a", 0, 0.4175, 0.4984], ["S", "2a", 0, 0.0847, 0.6223], ["S", "2a", 0, 0.4205, 0.1244]], "relaxed_in": "r²SCAN+rVV10", "starting_structure": "a calculated one from the Alexandria database"}, "values": {"electronic_permittivity": null, "refractive_index": null, "principal_refractive_indices": null, "birefringence": null, "reflectance_below_the_gap": null, "electronic_polarisability_Å3_per_formula_unit": null, "electronic_permittivity_tensor": null, "born_charges_e": null}, "ground_state": {"method": "r²SCAN+rVV10", "program": "dft", "energy_above_hull_meV_per_atom": 25, "magnetic_order": "none"}, "notes_on_the_results": {"notes": ["The numbers that follow are only as calculated, and are too unsure to count as results. The response to a field didn't converge with the k-points of our usual mesh, and no finer one was run.", "Electronic permittivity ε∞, with the ions held: 6.15 along a, 6.02 along b and 6.14 along c, with a mean of 6.10. Well below the gap and above the vibrations, the mean gives a refractive index of 2.471, and the birefringence is 0.027.", "Born charges in e, as means over directions: Hg +2.63, Cd +2.21, S1 −2.52, S2 −2.32.", "Where the gap without exact exchange is narrow or closed, as it is here, HSE06's electronic permittivity can be far off."]}, "run_times": {"this_property": ["HSE06 single point (8 atoms, 54 k-points): 40 s on 16 vCPUs (AMD EPYC).", "HSE06 DFPT permittivity and Born charges with their ground state (8 atoms, 54 k-points): 26 min on 16 vCPUs (Intel Xeon).", "Together these used 7.1 vCPU-hours."]}}